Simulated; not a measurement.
{"formula": "MgCd2Se2S", "space_group": "Cmc2_1", "property": "piezoelectric response", "method": {"name": "r²SCAN+rVV10, from the Berry phases and stresses of strained cells, the Born charges and the vibrations at Γ, at 0 K, with the response to a field in r²SCAN", "program": "dft", "known_error": "In our tests of r²SCAN on three crystals like wurtzite, d₃₃ was 2 to 20% from the measured one, and a soft crystal's coefficients, or those whose electrons' and atoms' parts largely cancel, can be much further off."}, "notes": ["The coefficients are the independent ones of one domain, in Voigt's notation, with x along a and y in the plane of a and b. e is for a held strain, and d for a free crystal.", "The remaining notes are on the crystal's structure and ground state.", "The gap in r²SCAN+rVV10 is typically 20 to 30% too narrow, by our tests."], "structure": {"cell": {"a": 12.679, "b": 7.286, "c": 6.844}, "sites": [["Mg", "4a", 0, 0.153, 0], ["Cd", "8b", 0.1608, 0.3266, 0.4818], ["Se", "8b", 0.1607, 0.327, 0.869], ["S", "4a", 0, 0.1538, 0.3571]], "relaxed_in": "r²SCAN+rVV10", "starting_structure": "a calculated one from the Alexandria database"}, "values": {"largest_longitudinal_e_C_per_m2": 0.41, "largest_longitudinal_d_pC_per_N": 9.1, "largest_shear_d_pC_per_N": 14.0, "size_of_hydrostatic_d_pC_per_N": 0.1, "largest_longitudinal_g_mV_m_per_N": 110, "largest_thickness_coupling_k2_percent": 2.5, "largest_shear_thickness_coupling_k2_percent": 4.7, "largest_clamped_film_e31f_C_per_m2": 0.39, "largest_harvesting_figure_GPa": 1.9, "e_C_per_m2": {"e15": -0.18, "e24": -0.19, "e31": -0.2, "e32": -0.19, "e33": 0.41}, "d_pC_per_N": {"d15": -13.6, "d24": -14.0, "d31": -4.5, "d32": -4.5, "d33": 9.1}, "elastic_constants_GPa": {"C11": 78.4, "C12": 48.2, "C13": 41.2, "C22": 77.1, "C23": 40.9, "C33": 86.2, "C44": 13.6, "C55": 13.6, "C66": 15.2}}, "ground_state": {"method": "r²SCAN+rVV10", "program": "dft", "energy_above_hull_meV_per_atom": 42, "magnetic_order": "none"}, "notes_on_the_results": {"notes": ["The longitudinal e is largest in size along c, at +0.41 C/m². Of that, −0.60 comes from the electrons with the atoms held, and +1.01 from the atoms' shifts, to which the vibration at 173 cm⁻¹ (65% Se and 29% Cd, by kinetic energy) gives +0.54.", "A plate's most nearly longitudinal thickness vibration has a coupling k² of up to 2.5%, with the plate's normal along c. Along it, the static permittivity with the cell held is 8.7, and the stiffness against stretching is 86 GPa. A shear thickness vibration's k² is up to 4.7%, with the normal along (x, y, z) = (0.00, 0.52, 0.85). Its motion is along (x, y, z) = (0.00, 0.90, −0.45), with an e of 0.26 C/m² in size and a stiffness at zero field of 18.6 GPa. The static permittivity along that normal is 8.6.", "In a film that its substrate holds in the plane, the transverse coefficient e₃₁,f, which is the charge on its faces for a stretch in the plane, is up to 0.39 C/m² in size, with the film's normal along c. With that normal, e₃₁,f is −0.39 C/m² for any stretch in the plane. Of the −0.39, +0.59 comes from the electrons with the atoms held, and −0.98 from the atoms' shifts. The harvesting figure e₃₁,f²/ε is up to 1.9 GPa, with the normal along c, where the film's relative permittivity is 9.0.", "In size, the largest longitudinal d is 9.1 pC/N, along c. The largest voltage coefficient g of a plate with electrodes on its faces, which is d over the free crystal's permittivity, both along its normal, is 110 mV m/N, along c. The largest shear coefficient of any cut is 14.0 pC/N in size, with the field along b, and the shear in a plane that contains the field. The hydrostatic coefficient, which is the polarisation that an equal pressure on all sides gives, is 0.1 pC/N in size. For a field along the polar axis, in whichever sense gives the larger result, the least of the three principal strain coefficients is −4.5 pC/N."]}, "run_times": {"this_property": ["r²SCAN+rVV10 finite-difference Γ-point phonons with their ground state (12 atoms, 60 k-points): 2.2 min on 16 vCPUs (AMD EPYC).", "r²SCAN DFPT permittivity and Born charges with their ground state (12 atoms, 60 k-points, 5×5×5 k-mesh for the density and further k-points of its own for the field's response): 70 s on 16 vCPUs (AMD EPYC).", "r²SCAN+rVV10 single point with Berry-phase polarisation (12 atoms, 5×5×5 k-mesh): 94 s on 4 vCPUs (AMD EPYC).", "r²SCAN+rVV10 single point with Berry-phase polarisation, 6 runs (12 atoms, 5×5×5 k-mesh): 51 to 74 s each on 16 vCPUs (AMD EPYC), summing to 5.7 min.", "Together these used 2.5 vCPU-hours."]}}